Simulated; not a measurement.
{"formula": "MgZn2S3", "space_group": "Imm2", "property": "phonon spectrum", "method": {"name": "harmonic phonons by finite displacements in r²SCAN", "program": "The DFT code for the forces and phonopy 4.13 for the interpolation, with our own scripts for the force constants and sums", "known_error": "In our tests of r²SCAN on insulators without moments, the highest optical frequency at Γ, without any longitudinal shift, was typically 1.3% from the measured one (91 crystals) and the entropy at 298 K 1.2% (62), with nine in ten within about 6 and 4%, but one soft polar mode was 30% too low."}, "notes": ["The force constants are from frozen waves at 12 distinct wavevectors, on a superlattice that is at least 13 Å across.", "The LO–TO splitting is from Born charges and ε∞ found by perturbation theory with r²SCAN.", "The optical frequencies at Γ are without the shift of the longitudinal modes.", "The sums over the modes are given whether or not the crystal survives to each temperature, and leave out anharmonicity and thermal expansion.", "An instability between the calculated wavevectors could be missed, as could a weak one to a uniform strain.", "The Debye temperature is that of a Debye spectrum with the same mean frequency, and can lie far from the usual one, which rests on the sound waves.", "The dispersion's lines are in the reciprocal axes of the conventional cell, and run from Γ up to the wave that doubles the primitive cell. A point with * is interpolated, which is least sure for the lowest branches, and can make a real mode imaginary. At ζ = 0 the longitudinal modes have their shift for that direction.", "Wavevectors q are in the reciprocal axes of the conventional cell. After ≡ comes the shortest equivalent one.", "The remaining notes are on the crystal's structure and ground state.", "The gap in r²SCAN is typically 20 to 30% too narrow, by our tests."], "structure": {"cell": {"a": 3.869, "b": 11.63, "c": 5.489}, "sites": [["Mg", "2a", 0, 0, 0], ["Zn", "4d", 0, 0.3315, 0.001], ["S", "2b", 0, 0.5, 0.2335], ["S", "4d", 0, 0.1716, 0.2585]], "relaxed_in": "r²SCAN", "starting_structure": "a calculated one from the Alexandria database"}, "values": {"has_imaginary_modes": false, "highest_frequency_cm-1": 404, "optical_frequencies_at_gamma_cm-1": [88, 104, 131, 136, 213, 219, 267, 285, 288, 293, 300, 314, 348, 354, 363], "highest_longitudinal_frequency_at_gamma_cm-1": 404, "frequencies_at_zone_boundary_cm-1": {"q = (0, 0, 1) ≡ (0, 1, 0)": [53, 68, 78, 98, 102, 103, 134, 171, 242, 266, 289, 291, 305, 309, 319, 354, 369, 383], "q = (0, 1/2, 1/2)": [70, 72, 73, 80, 96, 102, 148, 190, 225, 277, 277, 285, 302, 310, 325, 354, 357, 388], "q = (1/2, 0, 1/2)": [73, 75, 94, 116, 127, 134, 205, 207, 241, 284, 289, 301, 302, 311, 320, 350, 355, 362], "q = (1/2, 1/2, 0)": [87, 95, 98, 108, 112, 133, 183, 212, 248, 288, 293, 300, 307, 311, 315, 350, 362, 366]}, "dispersion_cm-1": {"(ζ, 0, 0)": {"ζ = 0": [0, 0, 0, 88, 104, 131, 136, 213, 219, 285, 288, 293, 300, 305, 314, 348, 363, 394], "ζ = 1/4*": [46, 72, 101, 102, 125, 125, 150, 217, 225, 283, 288, 295, 305, 309, 319, 348, 354, 386], "ζ = 1/2": [80, 98, 99, 107, 108, 136, 184, 220, 241, 290, 291, 301, 307, 308, 317, 351, 360, 367], "ζ = 3/4*": [80, 88, 90, 98, 101, 128, 176, 183, 230, 285, 295, 296, 305, 308, 315, 357, 367, 374], "ζ = 1": [53, 68, 78, 98, 102, 103, 134, 171, 242, 266, 289, 291, 305, 309, 319, 354, 369, 383]}, "(0, ζ, 0)": {"ζ = 0": [0, 0, 0, 88, 104, 131, 137, 216, 219, 267, 285, 288, 300, 312, 327, 353, 363, 391], "ζ = 1/4*": [16, 25, 42, 86, 104, 127, 134, 208, 225, 267, 287, 288, 299, 312, 326, 353, 364, 390], "ζ = 1/2": [31, 48, 79, 81, 104, 119, 125, 195, 233, 266, 288, 293, 297, 313, 323, 354, 365, 388], "ζ = 3/4*": [45, 68, 74, 99, 103, 109, 123, 181, 239, 266, 289, 293, 300, 312, 320, 354, 368, 385], "ζ = 1": [53, 68, 78, 98, 102, 103, 134, 171, 242, 266, 289, 291, 305, 309, 319, 354, 369, 383]}, "(0, 0, ζ)": {"ζ = 0": [0, 0, 0, 88, 104, 131, 136, 213, 224, 267, 287, 288, 293, 314, 331, 348, 353, 404], "ζ = 1/4*": [40, 48, 78, 85, 100, 118, 121, 215, 218, 271, 284, 289, 294, 312, 328, 350, 354, 399], "ζ = 1/2": [71, 72, 75, 80, 91, 96, 150, 205, 214, 277, 277, 284, 303, 311, 322, 354, 358, 388], "ζ = 3/4*": [57, 68, 69, 72, 97, 104, 164, 190, 219, 269, 285, 291, 306, 310, 319, 354, 371, 378], "ζ = 1": [53, 68, 78, 98, 102, 103, 134, 171, 242, 266, 289, 291, 305, 309, 319, 354, 369, 383]}}, "density_of_states": {"bin_width_cm-1": 25, "percent_of_modes": [0, 1, 5, 14, 10, 6, 2, 3, 7, 3, 1, 16, 16, 2, 12, 3, 0]}, "mean_frequency_cm-1": 225, "mean_frequency_by_element_cm-1": {"Mg": 267, "Zn": 147, "S": 263}, "debye_temperature_of_the_mean_frequency_K": 432, "widest_gap_cm-1": 17, "branch_groups": [{"branches": 9, "range_cm-1": [0, 248], "kinetic_energy_percent": {"Zn": 57, "S": 28, "Mg": 15}}, {"branches": 6, "range_cm-1": [265, 331], "kinetic_energy_percent": {"S": 82, "Zn": 14}}, {"branches": 3, "range_cm-1": [348, 404], "kinetic_energy_percent": {"S": 50, "Mg": 49}}], "zero_point_energy_meV_per_atom": 41.9, "vibrational_free_energy_meV_per_atom": {"50 K": 41, "100 K": 39, "200 K": 24, "298 K": 0, "600 K": -116, "1000 K": -328}, "vibrational_entropy_J_per_K_mol_atoms": {"50 K": 2.6, "100 K": 8.4, "200 K": 19.5, "298 K": 28.0, "600 K": 44.3, "1000 K": 56.9}, "isochoric_heat_capacity_J_per_K_mol_atoms": {"50 K": 5.3, "100 K": 12.1, "200 K": 19.6, "298 K": 22.3, "600 K": 24.2, "1000 K": 24.7}, "isochoric_specific_heat_at_298_K_J_per_g_K": 0.531, "mean_on_site_force_constant_N_per_m": {"Mg": 119, "Zn": 108, "S": 146}, "rms_displacement_along_one_axis_at_298_K_Å": {"Mg": 0.107, "Zn": 0.106, "S": 0.095}, "rms_displacement_along_one_axis_at_0_K_Å": {"Mg": 0.059, "Zn": 0.048, "S": 0.051}, "rms_displacement_by_axis_at_298_K_Å": {"Mg": {"a": 0.107, "b": 0.106, "c": 0.107}, "Zn": {"a": 0.107, "b": 0.105, "c": 0.107}, "S": {"a": 0.096, "b": 0.095, "c": 0.095}}}, "ground_state": {"method": "r²SCAN", "program": "dft", "energy_above_hull_meV_per_atom": 21, "magnetic_order": "none"}, "notes_on_the_results": {"notes": ["The zone's boundary is listed only where a wave doubles the cell. The softest mode there has 71% of its kinetic energy on Zn and 29% on S, and moves the atoms mostly along a."]}, "run_times": {"this_property": ["r²SCAN single point, 52 runs: from 9 s (6 atoms, 128 k-points) to 27 s (12 atoms, 64 k-points) on 4 vCPUs (AMD EPYC), summing to 15 min.", "r²SCAN single point, 60 runs (24 atoms, 32 k-points): 10 to 18 s each on 16 vCPUs (AMD EPYC), summing to 13 min.", "r²SCAN DFPT permittivity and Born charges with their ground state (6 atoms, 72 k-points, further k-points of its own for the field's response): 30 s on 4 vCPUs (AMD EPYC).", "phonopy, phonon spectrum and thermal properties from given force constants (6 atoms): 3 s on 4 vCPUs (Intel Xeon).", "phonopy, phonon density of states from given force constants (6 atoms): 2 s on 4 vCPUs (Intel Xeon).", "phonopy, phonon dispersion from given force constants (6 atoms): 2 s on 4 vCPUs (Intel Xeon).", "Together these used 4.6 vCPU-hours."]}}